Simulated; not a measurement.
{"formula": "C20H10BF2N3S4", "space_group": "P-1", "property": "point defect", "of": {"defect": "H vacancy", "site": ["H", "2i", 0.3384, 0.0067, 0.4935]}, "method": {"name": "HSE06 supercell at one k-point, with the atoms held where r²SCAN+rVV10 left them after a search in PBEsol, and corrected for its size", "program": "VASP 6.6.1, with our DFT code for the band gap and the permittivities, and pydefect 0.10.1 for the correction"}, "caution": "The crystal's structure or ground state is in some doubt; see the notes after the results.", "values": {"host_band_gap_eV": 2.39, "stable_charges": [0, -1], "transition_levels": [{"charges": "0/-1", "above_valence_band_eV": 1.64, "below_conduction_band_eV": 0.75}]}, "structure": {"cell": {"a": 7.409, "b": 11.928, "c": 11.904, "alpha": 64.96, "beta": 84.01, "gamma": 77.34}, "sites": [["C", "2i", 0.049, 0.4396, 0.2525], ["C", "2i", 0.0779, 0.3853, 0.1658], ["C", "2i", 0.1231, 0.293, 0.0117], ["C", "2i", 0.2055, 0.4762, 0.2662], ["C", "2i", 0.2123, 0.9823, 0.7259], ["C", "2i", 0.2243, 0.1115, 0.6675], ["C", "2i", 0.2325, 0.5267, 0.3531], ["C", "2i", 0.2409, 0.3395, 0.5668], ["C", "2i", 0.2458, 0.4682, 0.4829], ["C", "2i", 0.2586, 0.9805, 0.2328], ["C", "2i", 0.2553, 0.3805, 0.1131], ["C", "2i", 0.2627, 0.931, 0.8476], ["C", "2i", 0.2793, 0.6564, 0.4268], ["C", "2i", 0.2842, 0.0379, 0.3081], ["C", "2i", 0.2887, 0.7834, 0.4037], ["C", "2i", 0.2813, 0.328, 0.0245], ["C", "2i", 0.2809, 0.1565, 0.7462], ["C", "2i", 0.2877, 0.2857, 0.69], ["C", "2i", 0.3149, 0.9636, 0.4339], ["C", "2i", 0.3161, 0.835, 0.4837], ["H", "2i", 0.0777, 0.5492, 0.6955], ["H", "2i", 0.0991, 0.2519, 0.9507], ["H", "2i", 0.1664, 0.9295, 0.6833], ["H", "2i", 0.2341, 0.0318, 0.1343], ["H", "2i", 0.2686, 0.8353, 0.9155], ["H", "2i", 0.2817, 0.1383, 0.2683], ["H", "2i", 0.3286, 0.3388, 0.7342], ["H", "2i", 0.3384, 0.0067, 0.4935], ["H", "2i", 0.34, 0.7749, 0.5811], ["H", "2i", 0.4074, 0.3165, 0.9728], ["B", "2i", 0.2491, 0.7742, 0.205], ["N", "2i", 0.2558, 0.6471, 0.3195], ["N", "2i", 0.2621, 0.8568, 0.2806], ["N", "2i", 0.2751, 0.5518, 0.5272], ["S", "2i", 0.0567, 0.6759, 0.8946], ["S", "2i", 0.1838, 0.2305, 0.5207], ["S", "2i", 0.324, 0.0375, 0.8917], ["S", "2i", 0.3892, 0.4442, 0.1715], ["F", "2i", 0.0902, 0.8173, 0.1383], ["F", "2i", 0.403, 0.7764, 0.1278]], "relaxed_in": "r²SCAN+rVV10", "starting_structure": "a measured one from the Crystallography Open Database"}, "ground_state": {"method": "r²SCAN+rVV10", "program": "our DFT code", "energy_above_hull_meV_per_atom": 246, "magnetic_order": "none"}, "notes_on_the_results": {"notes": ["Charges from +3 to −1 were calculated, in a supercell of 160 atoms whose images lie 12.6 Å apart. There, at one mean-value k-point, away from Γ, VASP relaxed ten defect structures with PBEsol, and then, with r²SCAN+rVV10, the best at each charge that the defect held. A relaxation stops, often at its first step in the second functional, once it is predicted to gain under 4 meV more in the first or 8 meV in the second, and that gain is counted. One that runs out of steps may have up to 50 meV left. The size correction (after Kumagai and Oba) uses a static permittivity of 3.0 to 4.6 by axis. Of three sites it is on the one that is lowest at a charge of +1, by 0.18 and 0.19 eV in PBEsol. Its other charges were started only there, and on another site its levels may differ. Of the ten sites that H has, only three were calculated.", "VASP then ran HSE06 on two of the defect's structures and on the perfect cell, with the atoms held. Those are the states that were stable in r²SCAN or might become so, and the hybrid hasn't tested any other charge. The valence-band top is the perfect cell's highest level, moved by r²SCAN's step from its k-point to the true top, and the gap of 2.4 eV is HSE06's by our DFT code.", "As the Fermi level rises through the gap, the defect's charge goes from 0 to −1. (0/−1) lies 1.64 eV above the valence-band top and 0.75 eV below the conduction-band bottom. No positive state was found to be stable in the gap.", "Counting from the valence-band top, the study from r²SCAN+rVV10's energies, in the same gap, has (0/−1) at 1.67 eV.", "At a charge of 0, with one unpaired electron and 75% of the atoms' spin on one C, its nearest C (at first 1.08 Å away) moves about 0.05 Å outwards. At a charge of −1, its nearest C (at first 1.08 Å away) moves about 0.15 Å inwards.", "The remaining notes are on the crystal's structure and ground state.", "In our tests on crystals of molecules, so narrow a gap in r²SCAN+rVV10 was typically 25 to 40% narrower than HSE06's, which may itself be too narrow."], "on_the_method": {"known_error": "This sort of defect wasn't checked systematically, but donors' levels deeper than 0.1 eV were 0.3 eV from measured ones on average, and anion vacancies' 0.5 eV."}}, "run_times": {"this_property": ["Our DFT code, r²SCAN single point, 2 runs (80 atoms): 18 s (45 k-points) and 25 s (12 k-points) on 16 vCPUs.", "Our DFT code, r²SCAN single point with band energies, 3 runs (80 atoms): from 16 s (24 k-points, bands at 4 k-points) to 48 s (12 k-points, bands at 45 k-points) on 16 vCPUs, summing to 1.7 min.", "Our DFT code, HSE06 single point with band energies (80 atoms, 8 k-points, bands at 2 k-points): 6.6 min on 32 vCPUs (Intel Xeon).", "Our DFT code, r²SCAN DFPT Γ-point phonons, permittivity and Born charges with their ground state (80 atoms, 24 k-points, further k-points of its own for the field's response): 16 min on 16 vCPUs (Intel Xeon).", "pydefect, finite-size charge corrections, 11 runs: 2 s each on 4 vCPUs, summing to 22 s.", "Its runs, timed or not, include those on the perfect crystal, and the semilocal search for the defect's structures."]}}